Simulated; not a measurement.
{"formula": "BaSr15Ca4", "space_group": "P4/mmm", "property": "Bader charges", "method": {"name": "r²SCAN, with Bader's analysis of the density", "program": "our DFT code", "known_error": "In our tests on over 100 crystals, our DFT code's and VASP's mean charges of an element differed by 0.01 e in the median, and by about 0.3 e at most, in perchlorates, where our DFT code's match a calculation with all the electrons."}, "notes": ["Sites are numbered by element in the order of the structure's list, and are given only where an element's atoms differ by 0.05 e or more.", "A Bader charge is not an oxidation state: in a salt it's usually smaller, and in an alloy it also counts how the atoms share the space.", "Our own script averages the atoms' charges, and gives any maximum of the density on a bond between two like atoms of a non-metal or metalloid to those atoms.", "Electrons between the atoms, as in an electride, count as an atom's unless the density has a maximum there."], "caution": "The crystal's structure or ground state is in some doubt; see the notes after the results.", "structure": {"cell": {"a": 6.011, "c": 30.211}, "sites": [["Ba", "1a", 0, 0, 0], ["Sr", "1c", 0.5, 0.5, 0], ["Sr", "2e", 0, 0.5, 0.5], ["Sr", "2h", 0.5, 0.5, 0.2069], ["Sr", "2h", 0.5, 0.5, 0.4025], ["Sr", "4i", 0, 0.5, 0.1076], ["Sr", "4i", 0, 0.5, 0.3048], ["Ca", "2g", 0, 0, 0.2062], ["Ca", "2g", 0, 0, 0.4025]], "relaxed_in": "r²SCAN", "starting_structure": "a calculated one from the Alexandria database"}, "values": {"mean_charges_e": {"Ba": 0.43, "Sr": 0.32, "Ca": -1.3}, "charges_of_unlike_sites_e": {"Sr1": -0.07, "Sr2": 0.45, "Sr3": 0.29, "Sr4": 0.45, "Sr5": 0.17, "Sr6": 0.44}, "mean_basin_volumes_Å3": {"Ba": 52.0, "Sr": 48.2, "Ca": 79.3}}, "ground_state": {"method": "r²SCAN", "program": "our DFT code", "energy_above_hull_meV_per_atom": 23, "magnetic_order": "ferromagnetic"}, "notes_on_the_results": {"notes": ["The remaining notes are on the crystal's structure and ground state.", "DFT often gives a metal weak moments that the real one lacks, so this one's may not be real."]}, "run_times": {"this_property": ["Our DFT code, r²SCAN single point with Bader charges (20 atoms, 98 k-points, spin-polarised): 18 min on 16 vCPUs (AMD EPYC)."]}}